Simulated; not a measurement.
{"formula": "LaPdAgIn", "space_group": "R3m", "property": "Bader charges", "method": {"name": "r²SCAN, with Bader's analysis of the density", "program": "our DFT code", "known_error": "In our tests on over 100 crystals, our DFT code's and VASP's mean charges of an element differed by 0.01 e in the median, and by about 0.3 e at most, in perchlorates, where our DFT code's match a calculation with all the electrons."}, "notes": ["A Bader charge is not an oxidation state: in a salt it's usually smaller, and in an alloy it also counts how the atoms share the space.", "Our own script averages the atoms' charges, and gives any maximum of the density on a bond between two like atoms of a non-metal or metalloid to those atoms.", "Electrons between the atoms, as in an electride, count as an atom's unless the density has a maximum there."], "values": {"mean_charges_e": {"La": 1.52, "Pd": -0.93, "Ag": -0.62, "In": 0.04}, "mean_basin_volumes_Å3": {"La": 23.0, "Pd": 23.7, "Ag": 24.0, "In": 23.4}}, "structure": {"cell": {"a": 4.781, "c": 14.246}, "sites": [["La", "3a", 0, 0, 0], ["Pd", "3a", 0, 0, 0.2005], ["Ag", "3a", 0, 0, 0.7808], ["In", "3a", 0, 0, 0.5268]], "relaxed_in": "r²SCAN", "starting_structure": "a calculated one from the Alexandria database"}, "ground_state": {"method": "r²SCAN", "program": "our DFT code", "energy_above_hull_meV_per_atom": 72, "magnetic_order": "none"}, "run_times": {"this_property": ["Our DFT code, r²SCAN single point with Bader charges (4 atoms, 2,560 k-points): 40 s on 4 vCPUs (Intel Xeon)."]}}